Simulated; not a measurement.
{"formula": "MnTi2F9", "space_group": "C2/m", "property": "a calculation that gave no result", "of": {"calculation": "small strains"}, "method": {"name": "small strains, for the crystal as relaxed in r²SCAN+U (U = 1.7 eV on Mn and 1.4 eV on Ti)", "program": "The DFT code for the ground state"}, "notes": ["The remaining notes are on the crystal's structure and ground state.", "r²SCAN+U can choose the wrong magnetic order, or give one to a crystal that really has none.", "With a U, an order of the d orbitals can distort a crystal far more than it really does."], "caution": "The crystal's structure or ground state is in some doubt; see the notes after the results.", "structure": {"cell": {"a": 9.662, "b": 5.588, "c": 6.89, "beta": 90.1}, "sites": [["Mn", "2a", 0, 0, 0], ["Ti", "4i", 0.3328, 0, 0.6658], ["F", "2d", 0, 0.5, 0.5], ["F", "4f", 0.25, 0.25, 0.5], ["F", "4i", 0.1736, 0, 0.8148], ["F", "8j", 0.0841, 0.2594, 0.1824]], "relaxed_in": "r²SCAN+U (U = 1.7 eV on Mn and 1.4 eV on Ti)", "starting_structure": "a calculated one, made by putting other elements into a structure from the Materials Project or the Crystallography Open Database and relaxing it with the learned potential PET-OMat"}, "ground_state": {"method": "r²SCAN+U", "program": "dft", "energy_above_hull_meV_per_atom": 30, "magnetic_order": "ferromagnetic", "kind_of_order_is_decided_in_this_method": false}, "notes_on_the_results": {"notes": ["A strained cell's electrons did not reach self-consistency.", "The remaining notes are on the crystal's structure and ground state.", "The crystal's structure is within 0.1 Å of space group P-3m1.", "The crystal's relaxation began in space group P-3m1 with 12 atoms in the primitive cell, and didn't keep that symmetry.", "The magnetic order is undecided, since the lowest states are too close to rank with confidence.", "The crystal comes out as a metal with its U, which suits insulators: a U favours moments, and an order of charges or orbitals that would open a gap can be missed."]}, "run_times": {"this_calculation": ["r²SCAN+U relaxation in a fixed cell for the elastic constants, 5 runs (12 atoms, 1,440 k-points, spin-polarised): from 9.0 min (5 steps) to 80 min (20 steps) on 16 vCPUs (AMD EPYC), summing to 2.0 h.", "r²SCAN+U relaxation in a fixed cell for the elastic constants, with its SCF unconverged, 4 runs (12 atoms, 1,440 k-points, spin-polarised): 13 to 30 min each on 16 vCPUs (AMD EPYC), summing to 86 min.", "Together these used 55 vCPU-hours."]}}